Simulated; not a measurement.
{"formula": "HfTiTa2B4", "space_group": "Pmm2", "property": "relaxed structure and formation energy", "method": {"name": "r²SCAN", "program": "dft", "known_error": "On alloys and other crystals with few anions or none in our tests, it missed measured formation enthalpies by 0.05 eV per atom and volumes by 1.5% on average. Its competing phases and elements may have used any of our builds. Put on one zero, their energies agreed within 0.13 meV per atom in nine of ten, but about one magnetic run in fifty ended in another state."}, "notes": ["A learned potential took the relaxation's first steps, and DFT finished it. No distortion of lower symmetry was looked for, except any that an order of spins or orbitals brings, so the crystal may be unstable against one.", "The values with spin–orbit coupling rest on a further run, with no atom moved. All the others leave it out.", "The hull is built from a list of measured and predicted phases of these elements, in the same method. Most of those were relaxed by a learned potential and then loosely by DFT, which in a few left the potential's cell as it was.", "In our tests the cohesive energies of 22 transition metals missed by 0.4 eV per atom on average, and a compound carries its elements' errors in proportion.", "The states at the Fermi level are averaged over about 0.1 eV.", "A label such as Ta1 counts that element's sites, in the structure's order.", "Our list of phases has no other structure of this formula, so none was compared."], "structure": {"cell": {"a": 3.127, "b": 3.328, "c": 8.808}, "sites": [["Hf", "1a", 0, 0, 0], ["Ti", "1d", 0.5, 0.5, 0.2121], ["Ta", "1b", 0, 0.5, 0.4922], ["Ta", "1c", 0.5, 0, 0.7025], ["B", "1a", 0, 0, 0.2932], ["B", "1b", 0, 0.5, 0.7867], ["B", "1c", 0.5, 0, 0.4083], ["B", "1d", 0.5, 0.5, 0.8998]], "relaxed_in": "r²SCAN", "before_relaxation": {"source": "a calculated one, made by putting other elements into a structure from the Materials Project or the Crystallography Open Database and relaxing it with the learned potential PET-OMat", "space_group": "Pmm2", "cell": {"a": 3.142, "b": 3.329, "c": 8.835}, "sites": [["Hf", "1a", 0, 0, 0], ["Ti", "1d", 0.5, 0.5, 0.212], ["Ta", "1b", 0, 0.5, 0.493], ["Ta", "1c", 0.5, 0, 0.7009], ["B", "1a", 0, 0, 0.2937], ["B", "1b", 0, 0.5, 0.7871], ["B", "1c", 0.5, 0, 0.4075], ["B", "1d", 0.5, 0.5, 0.8991]]}}, "values": {"formation_energy_eV_per_atom": -0.855, "energy_above_hull_meV_per_atom": 27, "cohesive_energy_eV_per_atom": 7.32, "band_gap_eV": 0.0, "states_at_fermi_level_per_eV_per_atom": 0.41, "unenhanced_sommerfeld_coefficient_mJ_per_K2_per_mol_of_atoms": 0.98, "density_g_per_cm3": 11.44, "volume_Å3_per_atom": 11.46, "magnetic_order": "none", "formation_energy_with_spin_orbit_eV_per_atom": -0.857, "band_gap_with_spin_orbit_eV": 0.0, "states_at_fermi_level_with_spin_orbit_per_eV_per_atom": 0.43, "dimensions_of_bonding": 3, "is_polar": true, "nearest_neighbours_Å": {"B–B": 1.85, "Ti–B": 2.39, "Ta–B": 2.4, "Hf–B": 2.45}, "neighbours": {"Hf": "7 B (4 at 2.45, 2 at 2.51 and 1 at 2.58 Å), 4 Ti at 2.95 Å, 2 Ta at 3.05 Å and 4 Hf (2 at 3.13 and 2 at 3.33 Å)", "Ti": "7 B (4 at 2.39, 2 at 2.40 and 1 at 2.75 Å), 2 Ta at 2.92 Å, 4 Hf at 2.95 Å and 4 Ti (2 at 3.13 and 2 at 3.33 Å)", "Ta1": "7 B (4 at 2.40, 2 at 2.42 and 1 at 2.59 Å), 2 Ti at 2.92 Å and 8 Ta (4 at 2.94, 2 at 3.13 and 2 at 3.33 Å)", "Ta2": "7 B (4 at 2.40, 2 at 2.41 and 1 at 2.59 Å), 8 Ta (4 at 2.94, 2 at 3.13 and 2 at 3.33 Å) and 2 Hf at 3.05 Å", "B1": "2 B at 1.86 Å (114° apart), 4 Ti at 2.39 Å, 2 Ta at 2.42 Å and 1 Hf at 2.58 Å", "B2": "2 B at 1.85 Å (115° apart), 5 Ta (4 at 2.40 and 1 at 2.59 Å) and 2 Hf at 2.51 Å", "B3": "2 B at 1.86 Å (114° apart), 2 Ti at 2.40 Å and 5 Ta (4 at 2.40 and 1 at 2.59 Å)", "B4": "2 B at 1.85 Å (115° apart), 2 Ta at 2.41 Å, 4 Hf at 2.45 Å and 1 Ti at 2.75 Å"}, "lowest_mixture_of_other_formulas": [{"formula": "TiTa3B4", "space_group": "Pmm2", "share_of_atoms": 0.5, "formation_energy_eV_per_atom": -0.907, "structure_is_from": "the Materials Project"}, {"formula": "TiTaB2", "space_group": "Amm2", "share_of_atoms": 0.25, "formation_energy_eV_per_atom": -0.912, "structure_is_by_analogy": true}, {"formula": "HfB2", "space_group": "P6/mmm", "share_of_atoms": 0.188, "formation_energy_eV_per_atom": -1.07, "structure_is_from": "the Materials Project"}, {"formula": "Hf", "share_of_atoms": 0.062}], "energy_above_that_mixture_meV_per_atom": 27}, "notes_on_the_results": {"notes": ["The formation energy is relative to hcp Hf, ω-Ti (lower in r²SCAN than its usual form), bcc Ta and α-rhombohedral B.", "No lower state came from starting with parallel or opposed spins."]}, "run_times": {"relaxation_and_ground_state": ["The learned potential PET-MAD, first guess at the structure, which DFT may not use (8 atoms): 12 s on 4 vCPUs (AMD EPYC).", "r²SCAN single point, 11 runs (8 atoms): from 9 s (336 k-points, light settings) to 27 s (968 k-points) on 4 vCPUs (AMD EPYC), summing to 2.8 min.", "r²SCAN single point, 5 runs (16 atoms, spin-polarised, light settings): from 11 s to 16 s (both of those: 168 k-points) on 16 vCPUs (AMD EPYC), summing to 71 s.", "r²SCAN relaxation (8 atoms, 384 k-points, 6 steps): 10 s on 16 vCPUs (AMD EPYC).", "r²SCAN single point with band energies (8 atoms, 486 k-points, bands at 390 k-points): 12 s on 16 vCPUs (AMD EPYC).", "r²SCAN single point with density of states (8 atoms, 200 k-points, 1,600-point k-mesh for the density of states): 26 s on 4 vCPUs (AMD EPYC).", "r²SCAN+SOC single point with density of states (8 atoms, 200 k-points, 1,600-point k-mesh for the density of states): 26 s on 16 vCPUs (AMD EPYC).", "Together these used 45 vCPU-minutes."]}}